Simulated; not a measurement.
{"formula": "CaSO4", "space_group": "P2_1/c", "property": "Bader charges", "method": {"name": "r²SCAN, with Bader's analysis of the density", "program": "our DFT code", "known_error": "In our tests on over 100 crystals, our DFT code's and VASP's mean charges of an element differed by 0.01 e in the median, and by about 0.3 e at most, in perchlorates, where our DFT code's match a calculation with all the electrons."}, "notes": ["A Bader charge is not an oxidation state: in a salt it's usually smaller, and in an alloy it also counts how the atoms share the space.", "Our own script averages the atoms' charges, and gives any maximum of the density on a bond between two like atoms of a non-metal or metalloid to those atoms.", "The remaining notes are on the crystal's structure and ground state.", "A real form can lie above another if it is made at high pressure or temperature. DFT can also misrank two forms, as r²SCAN puts rutile above anatase, and hcp Co above bcc.", "The gap in r²SCAN is typically 20 to 30% too narrow, by our tests."], "structure": {"cell": {"a": 6.357, "b": 6.893, "c": 8.092, "beta": 126.53}, "sites": [["Ca", "4e", 0.1847, 0.1555, 0.2809], ["S", "4e", 0.3104, 0.662, 0.1965], ["O", "4e", 0.1306, 0.6678, 0.6205], ["O", "4e", 0.1944, 0.5096, 0.2481], ["O", "4e", 0.3329, 0.6011, 0.0324], ["O", "4e", 0.4214, 0.2096, 0.1253]], "relaxed_in": "r²SCAN", "starting_structure": "a calculated one from the Materials Project"}, "values": {"mean_charges_e": {"Ca": 1.7, "S": 4.09, "O": -1.45}, "mean_basin_volumes_Å3": {"Ca": 11.8, "S": 3.4, "O": 14.0}}, "ground_state": {"method": "r²SCAN", "program": "our DFT code", "energy_above_hull_meV_per_atom": 14, "magnetic_order": "none"}, "notes_on_the_results": {"notes": ["The remaining notes are on the crystal's structure and ground state.", "The crystal lies 14 meV per atom above another structure of this formula, a measured one (COD 9017811) in space group Cmcm."]}, "run_times": {"this_property": ["Our DFT code, r²SCAN single point with Bader charges (24 atoms, 144 k-points): 16 s on 16 vCPUs (AMD EPYC)."]}}